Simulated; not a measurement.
{"material": "bilayer SiAs₂Te₄", "family": "van der Waals bilayers", "design": {"layer": "SiAs2Te4"}, "method": "The DFT code. r²SCAN+rVV10 with PAW at 500 eV (700 eV for the lattice) and 0.1 eV of Gaussian smearing, on two layers in about 14 Å or more of vacuum. The lattice and atoms are relaxed, and again with the layers pressed up to 1.2 Å closer, and the lower minimum is kept. Then one layer is moved in steps of 0.1 to 0.25 Å, and the planes of atoms are nudged. Band gaps are found on a k-mesh, where any spin–orbit shift is r²SCAN's, and any shift to HSE06 is interpolated from a mesh that may be coarser.", "check_against_measurements": {"summary": "Against the shear modes of few-layer graphene, hBN and 18 stacks of chalcogenides, measured by Raman scattering or pump and probe, the mean shear stiffness was 38% off in a change between two of them, and it met the check's bar only without Bi₂Te₃ (Zhao et al., 2014), which had been set aside beforehand. It was too low in every case, and by 26 to 62% in the tellurides, among them MnBi₂Te₄ (Bartram et al., 2022), the only magnet or ternary, and one crystal's softer direction was threefold off (Froehlicher et al., 2017). Against breathing modes the normal stiffness was too low in 17 of 20 crystals, and most of its error is from Bi₂Te₃ and MnBi₂Te₄, whose measurements others contradict. The gap was 0.15 Å wider on average than 26 bulk crystals' (Crystallography Open Database), or 0.08 Å without the four whose outermost atoms are pnictogens. The work of separation missed its bar, and at 0.19 J/m² off in a change did no better than predicting none.", "properties": {"shear stiffness": {"bar": "met", "least_change_taken_as_resolved": "40%"}, "normal stiffness": {"bar": "missed, with an error in a change of 76% on all 20 crystals, against a bar of 28%, and 104% for predicting no change", "least_change_taken_as_resolved": "80%"}, "gap between the layers": {"bar": "missed, with an error in a change of 0.33 Å, against a bar of 0.15, and 0.64 for predicting no change", "least_change_taken_as_resolved": "0.35 Å"}}, "failed": {"work of separation": "an error in a change of 0.19 J/m², against a bar of 0.10 and 0.19 for predicting no change"}}, "no_result": "The stack is not at a minimum: its energy falls as some of its planes move.", "run_times": ["r²SCAN+rVV10 relaxation of the lattice in the DFT code, 2 runs (14 atoms): 71 to 180 s each on 16 vCPUs (AMD EPYC).", "r²SCAN+rVV10 relaxation, 3 runs (7 to 14 atoms): 15 to 36 s each on 16 vCPUs (AMD EPYC).", "r²SCAN+rVV10 single points, 9 runs (14 atoms): 87 to 584 s each on 16 vCPUs (AMD EPYC, Intel Xeon)."]}